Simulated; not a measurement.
{"formula": "RbTlCaCl6", "space_group": "P312", "property": "band gap", "method": {"name": "HSE06, without phonons or spin–orbit coupling, but for the values that name the coupling", "program": "dft", "known_error": "In our tests on 150 semiconductors to which it gave 1 to 4 eV, HSE06 missed the measured gap by 0.3 eV on average, and was up to about 1 eV too narrow in ionic ones."}, "notes": ["HSE06's band edges were sought on its k-mesh, at points where the ground state's bands lie at or near their edges, and where its own levels pointed to a narrower gap. So a place that symmetry doesn't fix is usually taken from those bands, and is only rough.", "The change that spin–orbit coupling makes to the gap is from HSE06 made self-consistent with it.", "Coordinates of k are in the reciprocal axes of the conventional cell."], "values": {"band_gap_eV": 3.75, "gap_type": "indirect, but nearly direct", "valence_top_at": "near k = (0, 0, 0.25)", "conduction_bottom_at": "Γ", "least_direct_gap_eV": 3.76, "least_direct_gap_at": "Γ", "band_gap_with_spin_orbit_eV": 3.74, "least_direct_gap_with_spin_orbit_eV": 3.75}, "structure": {"cell": {"a": 6.955, "c": 6.903}, "sites": [["Rb", "1a", 0, 0, 0], ["Tl", "1d", "1/3", "2/3", 0.5], ["Ca", "1f", "2/3", "1/3", 0.5], ["Cl", "6l", 0.0132, 0.3805, 0.2794]], "relaxed_in": "r²SCAN+rVV10", "starting_structure": "a calculated one from the Alexandria database"}, "ground_state": {"method": "r²SCAN+rVV10", "program": "dft", "energy_above_hull_meV_per_atom": 27, "band_gap_eV": 2.94, "band_gap_with_spin_orbit_eV": 2.93, "magnetic_order": "none"}, "notes_on_the_results": {"notes": ["At their nearest, the two edges' k-points lie 0.23 Å⁻¹ apart."]}, "run_times": {"this_property": ["HSE06 single point with band energies, 2 runs (9 atoms): 9 s (3×3×3 k-mesh, bands at 2 k-points) and 21 s (4×4×4 k-mesh, bands at 3 k-points) on 16 vCPUs (AMD EPYC).", "HSE06+SOC single point with band energies (9 atoms, 3×3×3 k-mesh, bands at 2 k-points): 76 s on 16 vCPUs (AMD EPYC).", "Together these used 28 vCPU-minutes."]}}